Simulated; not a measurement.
{"formula": "Ca3Si8P14", "space_group": "P2_1/c", "property": "point defect", "of": {"defect": "N on P's site", "site": ["P", "4e", 0.4244, 0.6795, 0.7165]}, "method": {"name": "r²SCAN supercell at one k-point, searched from several starting structures in PBEsol, corrected for its size, and set against HSE06's band edges", "program": "VASP 6.6.1, with our DFT code for the band edges and the permittivity, and pydefect 0.10.1 for the correction", "known_error": "This sort of defect wasn't checked systematically, but donors' levels deeper than 0.1 eV were 0.4 eV from measured ones on average, and anion vacancies' 0.6 eV; formation energies were 0.5 eV off for Schottky and Frenkel pairs, nearly all in halides, and a like calculation of neutral oxygen vacancies was 0.8 eV off."}, "notes": ["N₂ is taken as no richer than at 1000 K and 1 bar, and all else is at 0 K.", "The remaining notes are on the crystal's structure and ground state.", "The gap in r²SCAN is typically 20 to 30% too narrow, by our tests."], "caution": "Some of these results are doubtful; see the notes after them.", "values": {"host_band_gap_eV": 1.53, "stable_charges": null, "transition_levels": [{"charges": "+1/0", "above_valence_band_eV": null, "below_conduction_band_eV": null}, {"charges": "0/-2", "above_valence_band_eV": 1.49, "below_conduction_band_eV": 0.04}], "formation_energy_with_fermi_level_at_valence_band_top_eV": {"+1": 1.65, "0": 1.67, "-2": 4.65}, "formation_energy_with_fermi_level_in_mid_gap_eV": 1.67, "growth_for_these_energies": {"favours_the_defect": "most", "chemical_potentials_from_elements_at_0_K_eV": {"N": -1.98, "P": -0.07}, "in_equilibrium_with": ["solid Ca₃Si₂P₄ from the Materials Project", "solid CaP₃ from the Materials Project", "solid Si₃N₄ from the Materials Project"]}, "unpaired_electrons": {"+1": 1, "0": 0, "-2": 0}}, "structure": {"cell": {"a": 12.176, "b": 13.566, "c": 6.248, "beta": 90.85}, "sites": [["Ca", "2a", 0, 0, 0], ["Ca", "4e", 0.3322, 0.1542, 0.8254], ["Si", "4e", 0.0834, 0.1872, 0.4632], ["Si", "4e", 0.111, 0.6859, 0.0417], ["Si", "4e", 0.3476, 0.5467, 0.8833], ["Si", "4e", 0.3499, 0.6879, 0.3829], ["P", "4e", 0.141, 0.0537, 0.6422], ["P", "4e", 0.1458, 0.1786, 0.129], ["P", "4e", 0.1628, 0.5471, 0.8732], ["P", "4e", 0.167, 0.6736, 0.3871], ["P", "4e", 0.4088, 0.1031, 0.2876], ["P", "4e", 0.4174, 0.5535, 0.2241], ["P", "4e", 0.4244, 0.6795, 0.7165]], "relaxed_in": "r²SCAN", "starting_structure": "a calculated one from the Materials Project"}, "ground_state": {"method": "r²SCAN", "program": "our DFT code", "energy_above_hull_meV_per_atom": 0, "magnetic_order": "none"}, "notes_on_the_results": {"notes": ["Charges from +2 to −2 were calculated, in a supercell of 100 atoms whose images lie 12.5 Å apart. There, at one mean-value k-point, away from Γ, VASP relaxed 19 defect structures with PBEsol, and then, with r²SCAN, the best at each charge that the defect held. A relaxation stops, often at its first step in the second functional, once it is predicted to gain under 4 meV more in the first or 8 meV in the second, and that gain is counted. One that runs out of steps may have up to 50 meV left. The size correction (after Kumagai and Oba) uses a static permittivity of 13.0 to 14.6 by axis. Of three sites it is on the one that is lowest at a charge of 0, by 0.21 and 0.46 eV in PBEsol. Its other charges were started only there, and on another site its levels may differ. Of the seven sites that P has, only three were calculated.", "Aligned by the mean electrostatic potential, HSE06's valence-band top lies 0.27 eV below r²SCAN's, and its conduction-band bottom 0.12 eV above r²SCAN's, whose gap is 1.13 eV with the supercell's settings. Unless it is said below, a deep level stays put while those edges move, so its depth changes by that edge's shift.", "The level (0/−2) takes more than one electron at once (negative U), and there the charge −1 lies at most 0.04 eV higher (as 0 with a free electron).", "At a charge of 0, it has 3 Si at 1.82 Å, where P had 3 Si at 2.27 Å, and lies 0.6 Å off the site. At a charge of +1, with one unpaired electron and 35% of the atoms' spin on one P, it has 3 Si at 1.81 Å, where P had 3 Si at 2.27 Å, and lies 0.6 Å off the site. At a charge of −2, it has 2 Si at 1.70 Å, where P had 3 Si at 2.27 Å (of which 1 Si is now 2.93 Å away), and lies 0.6 Å off the site, and one Si atom has moved 1.1 Å towards the defect's site.", "At a charge of +2 it or the atoms near it can rearrange, but the best such structure that was found seems to miss being stable by 0.75 eV (which isn't settled) where it comes nearest: it has 3 Si at 1.79 Å, where P had 3 Si at 2.27 Å, and lies 0.6 Å off the site, and one P atom has moved 1.1 Å towards the defect's site.", "That near the conduction-band bottom, and at so high a charge, (0/−2) may not lie in the gap at all, given the error of the correction for the cell's size.", "This method gives each carrier all of its band edge's move from r²SCAN to HSE06, or none of it, though a carrier may really take a part. Carriers that several atoms near the defect share are given none, which may leave the calculated state too low at a charge of +1. Carriers in a wide orbital are given all of it, which raises the calculated state by 0.5 eV at a charge of +2, and may be too much. So the energy at a charge of +2 turns on that, and isn't settled. That leaves the list of stable charges and the level (+1/0) unsettled.", "These numbers aren't settled, and are only for information. The charges that came out stable are +1, 0 and −2. With the Fermi level at the valence-band top, the formation energy came out at 2.40 eV at a charge of +2. Counted from the valence-band top, the runs put the level (+1/0) at 0.02 eV.", "The level (0/−2) lies inside r²SCAN's own conduction band, and would leave the gap if it moved with that edge to HSE06's. An electron that might trap itself beside it wasn't sought. Only the nearest neighbours are listed, so longer bonds may be left out."]}, "run_times": {"this_property": ["Our DFT code, r²SCAN single point (50 atoms, 12 k-points): 9 s on 16 vCPUs (AMD EPYC).", "Our DFT code, HSE06 single point with band energies (50 atoms, 6 k-points, bands at 4 k-points): 3.7 min on 32 vCPUs (AMD EPYC).", "Our DFT code, r²SCAN single point with band energies (50 atoms, 45 k-points, bands at 4 k-points): 20 s on 16 vCPUs (AMD EPYC).", "Our DFT code, r²SCAN DFPT Γ-point phonons, permittivity and Born charges with their ground state (50 atoms, 20 k-points, further k-points of its own for the field's response): 7.1 min on 16 vCPUs (AMD EPYC).", "pydefect, finite-size charge corrections, 17 runs: 2 to 3 s each on 4 vCPUs, summing to 36 s.", "Its runs, timed or not, include those on the perfect crystal, and any on an element, but not those behind its hull of competing phases."]}}